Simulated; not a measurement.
{"formula": "CrMnRu4Ga2", "space_group": "P4/mmm", "property": "magnetocrystalline anisotropy and orbital moments", "method": {"name": "r²SCAN with spin–orbit coupling, in the projected form, by second variation, summed by tetrahedra", "program": "dft", "known_error": "On 20 ferromagnetic metals in our tests, given their measured structures and orders, it had the measured easy direction for 16 and the anisotropy constant within a factor of two for 10, but another order can reverse its sign. r²SCAN has no unique form for spins that can tilt. On 60 random magnets with small cells, in the DFT code but with smearing, older PAW data and coarser k-meshes, the spin–orbit part in its multicollinear form, which we trust less, differed from the projected form's by a median of 21%, and had the other sign for 6. In the projected form, second variation came within 10% of self-consistent runs for 56 of the 58 of those that had both."}, "notes": ["The anisotropy is for 0 K, and includes the dipolar energy. We haven't tested the orbital moments against measurements.", "The remaining notes are on the crystal's structure and ground state.", "r²SCAN can give a metal moments that are too large, or that the real one lacks, and can choose the wrong order."], "caution": "The crystal's structure or ground state is in some doubt; see the notes after the results.", "structure": {"cell": {"a": 4.224, "c": 5.948}, "sites": [["Cr", "1a", 0, 0, 0], ["Mn", "1d", 0.5, 0.5, 0.5], ["Ru", "4i", 0, 0.5, 0.2522], ["Ga", "1b", 0, 0, 0.5], ["Ga", "1c", 0.5, 0.5, 0]], "relaxed_in": "r²SCAN", "starting_structure": "a calculated one from the Open Quantum Materials Database"}, "values": {"anisotropy_constant_MJ_per_m3": 0.081, "anisotropy_energy_meV_per_magnetic_atom": 0.027, "easy_axis": "a", "hard_axis": "b", "direction_is_clear_of_the_k_point_error": true, "orbital_moments_μB": {"spins along a": {"Cr": -0.001, "Mn": 0.024, "Ru": 0.01}, "spins along c": {"Cr": 0.003, "Mn": 0.027, "Ru": 0.012}}}, "ground_state": {"method": "r²SCAN", "program": "dft", "energy_above_hull_meV_per_atom": 0, "magnetic_order": "antiferromagnetic"}, "notes_on_the_results": {"notes": ["In the calculated order, spins are opposed in half of the Cr–Mn pairs at 4.21 Å and in half of the Cr–Cr pairs at 4.22 Å. The real crystal's pattern can be another.", "Spin–orbit coupling is added to the collinear state by second variation. In r²SCAN the spin moments within atomic spheres are Cr ±2.25; Mn ±2.94; Ru ±0.14 and ±0.10 μB. The magnetic atoms are taken to be those of Cr and Mn.", "The easiest direction is a. Spins along c cost 0.0268 meV per magnetic atom more, and along b, the hardest, 0.2021. The barrier between the first two is K = 0.081 MJ/m³, to within about 0.016 from the k-points and how they are summed. The order has less symmetry than the crystal, and this is for the domain whose spins are reversed by the shortest step along b and kept by that along a.", "In meV per magnetic atom, the energy along c less that along a is made of +0.0215 from spin–orbit coupling in second variation with smearing, +0.0002 from removing the smearing and +0.0051 from the dipolar fields between the atoms (without a sample's shape). Half the change in each element's spin–orbit energy is Cr +0.0181, Mn −0.0009, Ru −0.0025, Ga −0.0092. That splits what two elements cause together equally between them, and would add up to the first part if second order were exact. Here the shares add up to +0.0055, which is far from it, so they are at best a rough guide to which element causes the anisotropy.", "Orbital moments are means over a site's atoms, projected on orthogonalised (Löwdin) atomic orbitals, in second variation, and positive where parallel to the atom's spin.", "The dipolar part is summed over the spin density of the run without spin–orbit coupling. It leaves out each atom's field on itself, taking an atom to be all the points that lie nearest to it. With touching spheres as the atoms, it would be +0.0053 meV per magnetic atom, in place of +0.0051.", "In its projected form, r²SCAN sees the spin density only along the direction that is being tested, so a tilt of the spins away from that direction has no exchange field.", "The finest k-mesh has 2,000 points. The directions' energies are summed on it by tetrahedra, which have no smearing but converge more slowly with the k-mesh. The density, the spin and orbital moments and the elements' shares have a Gaussian smearing of 0.1 eV. The PAW data and the cutoff, of 528 eV, are the defaults of the DFT code.", "The remaining notes are on the crystal's structure and ground state.", "In its magnetic order, a distortion shifts atoms by up to 0.01 Å, which is averaged out in the structure that is given."]}, "run_times": {"this_property": ["r²SCAN single point (16 atoms, 250 k-points, spin-polarised): 48 s on 8 vCPUs (Intel Xeon).", "NumPy and SciPy, dipolar sum over the spin density: 6 s on 8 vCPUs (Intel Xeon).", "r²SCAN single point with force-theorem magnetic anisotropy, continued from the converged state (16 atoms, 250 k-points, 2,000-point k-mesh for the non-self-consistent bands, spin-polarised): 14 min on 8 vCPUs (Intel Xeon).", "Together these used 2.0 vCPU-hours."]}}